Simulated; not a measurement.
{"formula": "CdBeTe2", "space_group": "Pmn2_1", "property": "Seebeck coefficient against doping and temperature", "of": {"carriers": "holes"}, "method": {"name": "Boltzmann equation at a constant relaxation time, on r²SCAN's bands with spin–orbit coupling and without rVV10", "program": "The DFT code and BoltzTraP2 26.3.1", "known_error": "In our only tests with gaps over 1 eV in r²SCAN, on three oxides and TiCoSb, whose gaps reach 2.2 eV, it fell short of all 14 measured coefficients, typically by a third. Our checks add no k-points between the lines that a note describes, so a value can occasionally be off by several times what they show, above all where many bands cross near an edge, as in a supercell."}, "notes": ["Each mass is that of one parabolic band with as many holes and the same conductivity or Seebeck coefficient.", "The values without an axis are for grains of all orientations side by side.", "While one sign of carrier conducts, the coefficient depends on how the relaxation time changes with energy, and not on its length. The second set of values has scattering in proportion to the density of states, which in doped crystals missed measurements by more, nearly always falling short, and sometimes had the wrong sign.", "Doping only moves the Fermi level in the static crystal's bands, which is crude at 10²¹ per cm³. Phonon drag and polarons are left out, and whether the crystal can be so doped or so heated isn't calculated.", "The remaining notes are on the crystal's structure and ground state.", "The gap in r²SCAN+rVV10 is typically 20 to 30% too narrow, by our tests.", "With spin–orbit coupling a gap in r²SCAN+rVV10 is usually too narrow, so it needn't be nearer the real one than the gap without."], "structure": {"cell": {"a": 4.235, "b": 8.678, "c": 6.062}, "sites": [["Cd", "2a", 0, 0.1442, 0], ["Be", "2a", 0, 0.6098, -0.0005], ["Te", "2a", 0, 0.4031, 0.277], ["Te", "2a", 0, 0.8522, 0.2005]], "relaxed_in": "r²SCAN+rVV10", "starting_structure": "a calculated one from the Alexandria database"}, "values": {"net_doping_per_cm3": [1e+18, 1e+19, 1e+20, 1e+21], "seebeck_coefficient_microvolt_per_K": {"300 K": [410, 225, 98, 24], "600 K": [534, 340, 169, 49], "900 K": [601, 404, 219, 74]}, "seebeck_coefficient_with_scattering_by_density_of_states_microvolt_per_K": {"300 K": [329, 145, 36, 10], "600 K": [442, 249, 97, 21], "900 K": [515, 319, 146, 32]}, "seebeck_coefficient_by_axis_microvolt_per_K": {"a": {"300 K": [417, 231, 101, 19], "600 K": [536, 342, 167, 40], "900 K": [597, 400, 212, 63]}, "b": {"300 K": [372, 188, 59, 47], "600 K": [508, 317, 177, 87], "900 K": [627, 432, 267, 117]}, "c": {"300 K": [406, 222, 98, 27], "600 K": [536, 342, 174, 54], "900 K": [608, 411, 227, 78]}}, "conductivity_over_relaxation_time_1e18_per_ohm_m_s": {"300 K": [0.067, 0.64, 5.2, 36], "600 K": [0.054, 0.53, 4.8, 35], "900 K": [0.047, 0.47, 4.4, 34]}, "conductivity_over_relaxation_time_by_axis_1e18_per_ohm_m_s": {"a": {"300 K": [0.14, 1.3, 11, 67], "600 K": [0.11, 1.1, 10, 65], "900 K": [0.099, 0.99, 9.2, 63]}, "b": {"300 K": [0.018, 0.16, 0.81, 13], "600 K": [0.011, 0.1, 0.78, 13], "900 K": [0.0093, 0.092, 0.86, 13]}, "c": {"300 K": [0.046, 0.43, 3.4, 27], "600 K": [0.036, 0.36, 3.2, 27], "900 K": [0.032, 0.32, 3.0, 26]}}, "undoped_seebeck_coefficient_microvolt_per_K": {"900 K": -212}, "undoped_seebeck_coefficient_with_scattering_by_density_of_states_microvolt_per_K": {"900 K": -329}, "undoped_seebeck_coefficient_by_axis_microvolt_per_K": {"a": {"900 K": 475}, "b": {"900 K": -1040}, "c": {"900 K": 185}}, "undoped_conductivity_over_relaxation_time_1e18_per_ohm_m_s": {"900 K": 9.9e-05}, "undoped_conductivity_over_relaxation_time_by_axis_1e18_per_ohm_m_s": {"a": {"900 K": 0.00012}, "b": {"900 K": 0.00013}, "c": {"900 K": 4.8e-05}}, "undoped_carriers_of_each_sign_per_cm3": {"900 K": 860000000000000.0}, "fermi_level_below_the_valence_band_top_eV": {"300 K": [-0.05, 0.01, 0.12, 0.4], "600 K": [-0.18, -0.06, 0.09, 0.4], "900 K": [-0.34, -0.15, 0.04, 0.38]}, "conductivity_mass_in_electron_masses": {"300 K": [0.42, 0.44, 0.54, 0.79], "600 K": [0.52, 0.53, 0.59, 0.81], "900 K": [0.6, 0.61, 0.64, 0.84]}, "seebeck_mass_in_electron_masses": {"300 K": [0.52, 0.55, 0.76, 0.81], "600 K": [0.69, 0.7, 0.79, 0.83], "900 K": [0.77, 0.77, 0.81, 0.85]}, "highest_power_factor_over_relaxation_time_1e10_W_per_m_K2_s": {"300 K": 5.0, "600 K": 14, "900 K": 24}, "doping_at_that_power_factor_per_cm3": {"300 K": 1e+20, "600 K": 2e+20, "900 K": 3e+20}, "seebeck_coefficient_at_that_power_factor_microvolt_per_K": {"300 K": 91, "600 K": 132, "900 K": 146}, "with_a_coefficient_of_at_least_100_microvolt_per_K": {"highest_power_factor_over_relaxation_time_1e10_W_per_m_K2_s": {"300 K": 5.0}, "doping_at_that_power_factor_per_cm3": {"300 K": 9e+19}, "seebeck_coefficient_at_that_power_factor_microvolt_per_K": {"300 K": 101}}, "gap_of_these_bands_eV": 1.75}, "ground_state": {"method": "r²SCAN+rVV10", "program": "dft", "energy_above_hull_meV_per_atom": 39, "magnetic_order": "none"}, "notes_on_the_results": {"notes": ["The bands have a gap of 1.75 eV, against a gap of 1.93 eV without spin–orbit coupling.", "Within 0.3 eV of their top, the valence bands have maxima at Γ (one valley) and at Γ (one valley, 0.23 eV lower).", "The sums count the calculated bands' states within 1.2 eV of the band edges, with BoltzTraP2's limit on the Fermi function's argument (fd._FD_XMAX) set to 60. For the second set, our script finds the mean squared velocity at each energy in bins of 0.005 meV, on up to eight randomly shifted k-meshes.", "BoltzTraP2 interpolated the bands from 936 k-points that symmetry leaves distinct, and misses further points near the edges by about 1 meV. The crystal's lattice planes lie up to 8.7 Å apart, so each k-point near a band edge was put on a line of 12 across the zone, at right angles to those planes. As a check, the sums were repeated with lines of half as many, and with a Fourier series that is smoother from one line to the next, each time with other random shifts. That changes the given tables of Seebeck coefficients and conductivities by 2% or less, with a coefficient's size taken as at least 86 μV/K and at most 500.", "The undoped values hang on the gap, and the coefficient above all on the assumption that electrons and holes have the same relaxation time. At 900 K they hold only for a perfect crystal, since a real one's defects can outnumber so few carriers. At 300 and 600 K so few carriers cross the gap that they aren't given.", "The highest power factor is sought among the dopings of 10¹⁷ to 10²¹ per cm³ that give the coefficient the carriers' own sign, and leave the Fermi level within 0.5 eV of the gap. At 300 K its coefficient is under 100 μV/K in size, so the carriers' own conduction of heat would leave a poor thermoelectric.", "The remaining notes are on the crystal's structure and ground state.", "Another structure of this formula, one built by analogy in space group I-42d, lies 21 meV per atom below the crystal."]}, "run_times": {"this_property": ["r²SCAN single point, 2 runs (8 atoms): 10 s (54 k-points) and 16 s (180 k-points) on 4 vCPUs (AMD EPYC).", "r²SCAN single point with band energies, 2 runs (8 atoms, 54 k-points): 11 s (bands at 8 k-points) and 23 s (bands at 71 k-points) on 4 vCPUs (AMD EPYC).", "r²SCAN+SOC single point with band energies, 4 runs (8 atoms, 54 k-points): from 23 s (bands at 42 k-points) to 46 s (bands at 153 k-points) on 16 vCPUs (Intel Xeon), summing to 2.3 min.", "r²SCAN+SOC single point with band energies, 3 runs (8 atoms, 54 k-points, bands at 209 k-points): 7.0 to 8.1 min each on 4 vCPUs (Intel Xeon), summing to 22 min.", "BoltzTraP2, band interpolation and Boltzmann transport, 3 runs (8 atoms, 16 bands): from 37 s to 69 s (both of those: 936 irreducible k-points) on 4 vCPUs (AMD EPYC), summing to 2.8 min.", "BoltzTraP2, band interpolation and search for valleys (8 atoms, 16 bands, 315 irreducible k-points): 10 s on 4 vCPUs (AMD EPYC).", "Together these used 2.4 vCPU-hours."]}}